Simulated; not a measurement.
{"formula": "InP", "space_group": "F-43m", "property": "an insulator's quasiparticle gap, as photoemission measures it", "method": {"name": "G₀W₀, starting from the crystal as relaxed in r²SCAN+rVV10", "program": "dft", "settings": {"start": "r²SCAN"}, "as_run": ["G₀W₀ from r²SCAN, by the DFT code, on the structure that r²SCAN+rVV10 relaxed in the DFT code, with the screening's full dependence on frequency and without spin–orbit coupling or phonons."], "by_quantity": ["band gap, least direct gap: G₀W₀ from r²SCAN"], "in_general": "One step of many-body perturbation theory corrects a starting functional's band edges for screened exchange and correlation. Excitons, phonons and spin–orbit coupling, which usually lower absorption edges, are left out. Started from r²SCAN it averaged 0.1 eV above 24 simple solids' measured gaps, and started from HSE06 0.3, scattering by 0.2. From r²SCAN, shallow filled d levels left gaps too narrow, by 1.4 eV in CuCl and 0.5 in ZnO, probably partly because our basis is incomplete. The DFT code calculates the quasiparticle levels. Our own scripts extrapolate them in plane waves and k-points, interpolate the corrections onto the crystal's denser bands, and for heavy atoms may estimate spin–orbit coupling from its effect in r²SCAN."}, "notes": ["G₀W₀ from r²SCAN, by the DFT code, on the structure that r²SCAN+rVV10 relaxed in the DFT code, with the screening's full dependence on frequency and without spin–orbit coupling or phonons."], "structure": {"cell": {"a": 5.886}, "sites": [["In", "4a", 0, 0, 0], ["P", "4c", 0.25, 0.25, 0.25]], "relaxed_in": "r²SCAN+rVV10", "starting_structure": "a measured one from the Crystallography Open Database"}, "values": {"band_gap_by_G₀W₀_from_r²SCAN_in_eV": 1.45, "least_direct_gap_by_G₀W₀_from_r²SCAN_in_eV": 1.45, "excess_of_the_least_direct_gap_over_the_band_gap_by_G₀W₀_from_r²SCAN_in_eV": 0}, "notes_on_the_results": {"notes": ["Band gap by G₀W₀: 1.45 eV, direct, at Γ.", "In r²SCAN without rVV10, G₀W₀'s two edge states lie 1.09 eV apart. With bare exact exchange in place of r²SCAN's exchange and correlation they would lie 6.1 eV apart, so screening takes back 4.6 eV. The quasiparticles' weights Z are 0.76 at the top and 0.79 at the bottom.", "Convergence: 343 k-points, with the screening and the empty bands cut off at 100 eV, give an unconverged 1.42 eV. Extrapolating the mesh, from 125 and 343 points, changes that by +0.03 eV. Extrapolating the basis, by runs with harder PAW files and cutoffs of up to 600 eV on a coarser mesh, changes it by 0.00 eV. The numerical error is about ±0.06 eV, mostly from the basis.", "Spin–orbit coupling narrows r²SCAN's gap by 0.03 eV, and with its effect on each edge G₀W₀ would give about 1.42 eV."], "on_the_method": {"caveats": ["The numerical error is about ±0.06 eV, mostly from the basis."], "uncertainty_of_the_calculation": {"band gap": "0.06 eV"}}}, "run_times": {"this_calculation": ["G₀W₀@r²SCAN quasiparticle energies with their ground state, 6 runs (2 atoms): from 2 s (2×2×2 k-mesh, 125 bands, 100 eV screening cutoff) to 2.4 min (2×2×2 k-mesh, 1,714 bands, 600 eV screening cutoff) on 4 vCPUs (Intel Xeon), summing to 4.8 min.", "r²SCAN+rVV10 single point with band energies, 2 runs (2 atoms, 6×6×6 k-mesh): 2 s (bands at 1 k-point) and 3 s (bands at 28 k-points) on 4 vCPUs (Intel Xeon).", "r²SCAN single point, 2 runs (2 atoms): 1 s (6×6×6 k-mesh) and 2 s (9×9×9 k-mesh) on 4 vCPUs (Intel Xeon).", "r²SCAN single point with band energies, 3 runs (2 atoms, 6×6×6 k-mesh): from 1 s (bands at 1 k-point) to 3 s (bands at 8 k-points) on 4 vCPUs (Intel Xeon), summing to 6 s.", "r²SCAN+SOC single point with band energies (2 atoms, 6×6×6 k-mesh, with a search for the band edges over many further k-points): 6 s on 4 vCPUs (Intel Xeon).", "Together these used 20 vCPU-minutes."]}}